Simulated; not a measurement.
{"formula": "Zr6Mn7", "space_group": "C2/m", "property": "magnetic ground state among collinear orders", "method": {"name": "r²SCAN", "program": "dft", "known_error": "On metals of V to Ni other than oxides and halides in our tests, it told rightly whether a magnet has a net moment or is an antiferromagnet in 82 of 96, made strong magnets' net moments 14% too large on average, and gave moments to 13 of 22 that have no magnetic order. Its competing phases and elements may have used any of our builds. Put on one zero, their energies agreed within 0.13 meV per atom in nine of ten, but about one magnetic run in fifty ended in another state."}, "notes": ["The moments are spins alone, and a site's is that within a sphere whose radius is about 0.4 of its atom's shortest bond.", "A label such as Zr1 counts that element's sites, in the structure's order.", "Moments that are too large can reverse the polarisation's sign, as they do in iron.", "In our tests r²SCAN made most magnetic metals' net moments too large, a few by over half. A weak moment can be several times too large, and even a large one may not be real.", "r²SCAN's large moments on Mn made several metals' volumes over 5% too large in our tests."], "caution": "Some of these results are doubtful; see the notes after them.", "values": {"magnetic_order": "ferrimagnetic", "kind_of_order_is_decided_in_this_method": false, "net_moment_μB_per_formula_unit": 6.84, "magnetisation_T": 0.34, "site_moments_μB": {"Zr1": -0.15, "Zr2": -0.66, "Zr3": -0.18, "Mn1": 3.37, "Mn3": 3.36, "Mn2": -3.38}, "spin_polarisation_at_fermi_level_percent": -10, "list_of_orders": [{"order": "spins opposed in 2/3 of the Mn–Mn pairs at 2.60 Å, 2/3 at 2.65 Å, 2/3 at 4.44 Å and none at 5.37 Å", "energy_meV_per_magnetic_atom": -35}, {"order": "the ground state's order (spins opposed in 1/3 of the Mn–Mn pairs at 2.60 Å, 2/3 at 2.65 Å, 2/3 at 4.44 Å and none at 5.37 Å)", "energy_meV_per_magnetic_atom": -26}, {"order": "spins opposed in 2/3 of the Mn–Mn pairs at 2.60 Å, 2/3 at 2.65 Å, 1/3 at 4.44 Å and 2/3 at 5.37 Å", "energy_meV_per_magnetic_atom": -23}, {"order": "spins opposed in 1/3 of the Mn–Mn pairs at 2.60 Å, 2/3 at 2.65 Å, 1/3 at 4.44 Å and 2/3 at 5.37 Å", "energy_meV_per_magnetic_atom": -19.4}, {"order": "spins opposed in all of the Mn–Mn pairs at 2.60 Å, none at 2.65 Å, none at 4.44 Å and none at 5.37 Å", "energy_meV_per_magnetic_atom": 0}]}, "structure": {"cell": {"a": 8.92, "b": 5.335, "c": 10.195, "beta": 105.7}, "sites": [["Zr", "4i", 0.1666, 0, 0.5022], ["Zr", "4i", 0.3495, 0, 0.0486], ["Zr", "4i", 0.4545, 0, 0.3558], ["Mn", "2a", 0, 0, 0], ["Mn", "4i", 0.0855, 0, 0.777], ["Mn", "8j", 0.1638, 0.2521, 0.2206]], "relaxed_in": "r²SCAN", "starting_structure": "a calculated one from the Alexandria database"}, "ground_state": {"method": "r²SCAN", "program": "dft", "energy_above_hull_meV_per_atom": 36}, "notes_on_the_results": {"notes": ["By their coarse meshes of k-points, the list's energies can be several meV off.", "The polarisation is averaged over about 0.1 eV, and is negative since it favours the minority spin.", "The magnetic order is undecided, since the lowest states are too close to rank with confidence. One of them has a net moment of 3.0 μB per formula unit, and the values are for another. Spins are opposed in all of the Mn1–Mn2 pairs at 2.59 Å and in all of the Mn2–Mn3 pairs at 2.60 Å.", "This is the lowest state found from 25 collinear starts. The list's distances and energies, per Mn, are from rougher runs with fewer k-points, on the structure relaxed from parallel spins. With the two compared states relaxed and with the full k-points, this state lies 70 meV per Mn below the state that parallel spins led to. The order that is lowest in the list ends 1.7 meV per Mn above this one. Some spins of a parallel start turned over by themselves, so there is no relaxed parallel state to compare with. The list leaves out further states, from −18.5 up.", "By our own fit to the orders' energies, the couplings compete. So a non-collinear order, which this search leaves out, may be lower.", "This order ends lower than in the list, after a relaxation that strains the crystal by up to 4.0% and shifts atoms by up to 0.09 Å.", "The starting and relaxed structures are both distorted forms of one more symmetric crystal, but about different axes of it. The given structure, and any values by direction, are those of one domain of that distortion. A mixture of domains, or warmth, could average the distortion out."]}}